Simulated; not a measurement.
{"material": "amorphous Si₂N₂O", "defect": "Cd in place of Si", "method": "These results are calculated by density functional theory, in the hybrid HSE06 unless a key names another functional. The film is modelled by 6 periodic cells, with no surface, which were chosen from 32 for a low energy, a wide gap and few dangling bonds. First the learned potential PET-MAD-S 1.6 quenched 1 from the melt at about 60 K/ps, with springs to keep hot anions from pairing; learned NEP potentials quenched 5 from the melt at about 4 K/ps and a chosen density, with springs against gas molecules, and the learned PET-MAD-S 1.6 annealed those. r²SCAN then aged each by keeping whichever of over 100 local disturbances lowered it, and r²SCAN+rVV10 relaxed it to zero stress. Plain r²SCAN then relaxed its atoms once more. Each site is a random Si atom of a cell. The film only relaxes about the defect, and isn't melted or annealed with it, so an impurity that was there during growth may be bonded otherwise. Our plane-wave PAW DFT code relaxed each charge at fixed volume and spin, first in r²SCAN (500 eV) from distorted starts and from the neighbouring charges' structures, and then in HSE06 (450 eV) from the best of those, at the k-point (¼, ¼, ¼), with Γ too for the band edges. Spin–orbit coupling and zero-point motion are left out. Charged cells have Kumagai and Oba's correction, and vertical levels that of Gake et al., both in our own code, with the film's dielectric constants from perturbation theory in r²SCAN, at Γ in one to three of its cells. A carrier that is trapped away from the defect gets a point charge of its own, even in a neutral cell. Where such a neutral has one pair and no spin, the defect's point charge is shifted by the dipole of the ions' moves. With a distant carrier the correction is rough, and can be off by more than the error stated below.", "known_error": "In our tests, mostly on vacancies, H and main-group guests in oxides and nitrides, a site's thermodynamic level in HSE06 moved by 0.05 eV in VASP at the same structures (root mean square), by 0.2 in a cell four times as large, and by 0.2 with 60% more starts, which moved a mean of six sites by 0.1. Most hardly moved, and a few by 1 eV or more. Those starts moved HSE06's vertical levels by 0.4 eV, and formation energies in both HSE06 and r²SCAN by 0.2, apart from two sites in Si₃N₄. Where we compared them, HSE06's gaps of such cells lay from about 1.5 eV under measured ones (SiO₂ and AlN) to about 1 over (Nb₂O₅), so whether a level near an edge is in a real film's gap isn't settled.", "check_against_measurements": "We found no measured level of an identified defect in an amorphous nitride. In HSE06, eleven vertical levels in amorphous oxides were 0.9 eV from measured absorption, photoemission and detrapping energies (root mean square), which misses our bar of 0.6, though an absorption also has the attraction that these leave out. The error in a change was 1.2 eV, against 2.1 for predicting none. HSE06's thermodynamic levels in two silicate glasses failed against redox potentials in melts: under 80% of pairs were in order, and changes were worse than predicting none. A melt compensates each charge and these cells don't, and the errors follow the defect's charge, by about 1 eV for each unit.", "definitions": "A level is the Fermi level at which two relaxed charges are equal in energy, whatever barrier lies between them. A vertical level keeps the atoms of its first charge, and has no attraction between electron and hole. Each method's edges are its own highest filled and lowest empty levels of the same cell with nothing added. They can be tail states, and they and the film's own traps can lie on the miscoordinated atoms that a fast quench leaves. U is the level at which a charge gains an electron less that at which it loses one. It is given only at sites where every carrier is on or beside the defect, and the spin on the Cd changes in both steps with no bond between anions made or broken, so its mean needn't be the difference of the mean levels. A carrier counts as spread if under about half of it lies in a sphere of 15 atoms' volume. So small a cell can't hold a shallow, hydrogen-like state. A state with no unpaired electron is spin-restricted. Some vertical levels' final states were also tried with two unpaired electrons, of parallel or opposed spins, and the lowest that is on or beside the defect counts. Each method has its own state of each charge, which is the lowest that it found before any correction, except that one with a spread carrier has to be 0.7 eV lower to count, and one with a carrier trapped elsewhere 0.5 eV. Charges that weren't tried can be lower, as the film itself can trap further carriers. A bond is any contact within 0.45 Å of the covalent radii's sum that no third atom bridges at over 80°. But two cations, or two anions, that have two N or O neighbours in common count as bonded only if they share a filled orbital near the gap. Formation energies have the Fermi level at the method's own valence edge, and exchange atoms with hcp Cd and Si. They leave out what the glass itself gained, where undoing the defect shows a gain. If the Cd held all the change, its formal valence would be the charge plus 4. An atom's spin or share is that in its Voronoi cell. Where a state lists contacts between the film's cations, two that have an N or O neighbour in common appear only if they share a filled orbital near the gap. A real bond can be missing from that list.", "charges_tried": ["0", "−1", "−2"], "site": "4 of 6", "place_angstrom": [5.95, 3.99, 4.05], "bonds_of_the_Si_that_was_there_in_r2scan": "O at 1.68, N at 1.72, N at 1.73, N at 1.74 Å", "the_host_cells_atoms_by_number_of_bonds_in_r2scan": {"N": {"2": 1, "3": 42, "4": 1}, "O": {"2": 21, "3": 1}, "Si": {"4": 43, "5": 1}}, "structure_before_relaxing_made_from_the_r2scan_host": {"lattice_angstrom": [[10.914, -0.054, 0.13], [-0.053, 10.966, 0.241], [0.13, 0.241, 10.804]], "positions_angstrom": {"N1": [7.07, 7.89, 7.65], "N2": [8.35, 8.56, 3.06], "N3": [9.15, 5.31, 3.82], "N4": [4.66, 2.95, 1.29], "N5": [0.16, 7.31, 9.92], "N6": [0.18, 7.77, 3.77], "N7": [9.4, 1.36, 2.13], "N8": [4.72, 7.59, 9.45], "N9": [7.15, 4.11, 5.3], "N10": [1.96, 6.48, 0.44], "N11": [10.13, 6.5, 1.86], "N12": [2.48, 6.41, 8.42], "N13": [0.32, 10.53, 9.38], "N14": [7.04, 9.57, 5.29], "N15": [10.69, 0.41, 7.08], "N16": [4.58, 2.88, 9.33], "N17": [0.65, 8.8, 1.21], "N18": [1.11, 5.06, 3.79], "N19": [4.57, 0.67, 7.57], "N20": [6.7, 1.43, 5.86], "N21": [6.26, 9.37, 9.93], "N22": [10.74, 10.15, 3.73], "N23": [9.74, 8.45, 8.15], "N24": [2.72, 9.41, 2.91], "N25": [6.81, 4.29, 10.28], "N26": [9.08, 0.67, 4.9], "N27": [0.22, 2.04, 4.36], "N28": [8.83, 8.58, 10.92], "N29": [4.14, 2.86, 6.56], "N30": [2.09, 1.67, 8.58], "N31": [4.63, 4.91, 4.65], "N32": [6.81, 4.12, 2.55], "N33": [9.22, 5.74, 6.67], "N34": [9.28, 2.9, 6.58], "N35": [4.42, 7.42, 1.33], "N36": [1.86, 0.17, 0.3], "N37": [9.03, 4.03, 0.93], "N38": [4.16, 11.0, 5.42], "N39": [3.83, 0.69, 2.48], "N40": [4.1, 5.25, 10.42], "N41": [7.07, 0.14, 3.15], "N42": [5.15, 9.08, 3.41], "N43": [2.75, 3.19, 3.56], "N44": [4.99, 5.14, 7.8], "O45": [4.12, 9.87, 0.55], "O46": [9.26, 8.27, 5.68], "O47": [2.71, 5.19, 6.16], "O48": [7.08, 1.91, 0.96], "O49": [8.5, 10.62, 9.13], "O50": [2.2, 10.32, 7.25], "O51": [0.53, 4.55, 7.42], "O52": [0.39, 3.21, 2.02], "O53": [0.66, 7.03, 6.59], "O54": [3.16, 6.91, 3.8], "O55": [2.4, 3.08, 10.89], "O56": [7.64, 10.5, 0.95], "O57": [7.62, 6.35, 1.67], "O58": [9.33, 3.99, 8.99], "O59": [6.92, 3.19, 7.84], "O60": [5.27, 2.46, 3.88], "O61": [7.24, 6.82, 5.12], "O62": [8.61, 6.26, 9.69], "O63": [4.64, 9.01, 7.33], "O64": [10.91, 2.27, 10.65], "O65": [2.31, 8.95, 9.78], "O66": [3.49, 5.1, 2.18], "Si67": [10.14, 1.57, 5.9], "Si68": [4.92, 8.69, 10.79], "Si69": [10.18, 0.81, 3.57], "Si70": [3.12, 10.66, 1.51], "Si71": [9.83, 4.28, 7.47], "Si72": [10.1, 2.67, 1.21], "Si73": [4.06, 10.4, 3.85], "Si74": [8.49, 4.71, 10.17], "Si75": [4.24, 4.56, 6.29], "Si76": [7.34, 8.14, 6.09], "Si77": [0.45, 7.12, 0.78], "Si78": [3.76, 2.05, 8.1], "Si79": [3.02, 5.13, 3.75], "Si80": [7.46, 0.29, 4.84], "Si81": [9.49, 7.61, 9.65], "Si82": [1.08, 3.31, 3.5], "Si83": [1.27, 9.93, 10.63], "Si84": [4.96, 1.43, 6.0], "Si85": [6.85, 9.4, 3.58], "Si86": [3.91, 3.59, 10.72], "Si87": [3.82, 10.33, 7.02], "Si88": [7.53, 2.85, 6.39], "Si89": [4.01, 2.37, 2.79], "Si90": [1.83, 7.37, 9.63], "Si91": [4.12, 6.09, 8.93], "Si92": [8.19, 5.49, 5.26], "Si93": [9.91, 10.19, 8.44], "Si94": [7.82, 0.76, 1.75], "Si95": [9.74, 8.76, 4.12], "Si96": [0.96, 9.08, 2.88], "Si97": [5.79, 8.5, 8.45], "Si98": [8.3, 4.97, 2.28], "Si99": [8.69, 7.56, 1.66], "Si100": [5.88, 3.93, 8.82], "Si101": [3.5, 6.02, 0.91], "Si102": [1.57, 5.78, 7.13], "Si103": [6.31, 3.32, 1.07], "Si104": [1.55, 1.88, 10.25], "Si105": [3.93, 7.98, 2.88], "Si106": [10.0, 7.32, 6.88], "Si107": [7.79, 9.88, 10.4], "Si108": [1.26, 0.34, 7.84], "Si109": [10.73, 6.05, 3.49], "Cd110": [5.95, 3.99, 4.05]}}, "gap_in_hse06_ev": 4.78, "gap_in_r2scan_ev": 3.81, "levels": [{"charges": "0/−1", "above_valence_edge_in_hse06_ev": 1.39, "below_conduction_edge_in_hse06_ev": 3.39, "above_valence_edge_in_r2scan_ev": 0.64, "notes_on_hse06": ["Here the spin changes on the atoms beside the Cd, and hardly on the Cd itself."]}, {"charges": "−1/−2", "above_valence_edge_in_hse06_ev": 1.73, "below_conduction_edge_in_hse06_ev": 3.05, "above_valence_edge_in_r2scan_ev": 1.13, "notes_on_hse06": ["Here the spin changes on the atoms beside the Cd, and hardly on the Cd itself."]}], "vertical_levels": [{"from_charge": "−1", "to_charge": "0", "above_valence_edge_in_hse06_ev": 0.12, "below_conduction_edge_in_hse06_ev": 4.66}, {"from_charge": "−1", "to_charge": "−2", "above_valence_edge_in_hse06_ev": 2.91, "below_conduction_edge_in_hse06_ev": 1.87}, {"from_charge": "−2", "to_charge": "−1", "above_valence_edge_in_hse06_ev": 0.8, "below_conduction_edge_in_hse06_ev": 3.98}], "states_in_hse06": [{"charge": "0", "unpaired_electrons": 0, "carriers": "on or beside the defect", "lowest_of_the_charges_tried_at_fermi_levels": "below 1.39 eV", "formation_energy_in_r2scan_ev": 6.94, "bonds_of_the_added_Cd": "N at 2.05, N at 2.07, O at 2.38 Å", "new_bonds_between_anions": ["N9–N31 at 1.46 Å"], "other_minima": [{"uncorrected_energy_over_this_in_hse06_ev": 0.61, "unpaired_electrons": 2}, {"uncorrected_energy_over_this_in_hse06_ev": 1.55, "unpaired_electrons": 0}], "unpaired_electrons_tried_in_either_method": [0, 2], "starts": {"HSE06": 3, "r²SCAN": 16}, "largest_force_ev_per_angstrom": 0.017, "relaxed_positions_of_atoms_that_moved_over_0.15_angstrom": {"N4": [4.75, 2.97, 1.45], "N9": [7.01, 4.43, 5.63], "N16": [4.64, 2.79, 9.44], "N18": [0.95, 5.09, 3.78], "N31": [5.66, 4.91, 5.37], "N32": [7.12, 3.86, 2.42], "N33": [9.36, 5.87, 6.6], "N34": [9.24, 3.02, 6.44], "N37": [9.21, 4.05, 0.81], "N39": [3.66, 0.69, 2.5], "N43": [2.71, 3.36, 3.64], "N44": [5.07, 5.07, 8.02], "O46": [9.34, 8.42, 5.7], "O47": [2.98, 5.32, 5.99], "O48": [7.07, 1.73, 0.76], "O51": [0.65, 4.56, 7.16], "O53": [0.82, 7.1, 6.55], "O55": [2.49, 2.95, 11.02], "O56": [7.75, 10.39, 0.98], "O58": [9.46, 4.06, 8.86], "O59": [6.94, 3.05, 7.92], "O60": [4.98, 2.23, 4.17], "O61": [7.34, 7.0, 5.13], "Si71": [9.92, 4.36, 7.34], "Si75": [4.47, 4.55, 6.48], "Si79": [2.66, 5.2, 3.71], "Si84": [4.9, 1.56, 5.77], "Si86": [3.98, 3.52, 10.83], "Si100": [5.94, 3.82, 8.92], "Si102": [1.73, 5.8, 7.0], "Si103": [6.44, 3.19, 1.05], "Si106": [10.15, 7.41, 6.82], "Si109": [10.59, 6.1, 3.48], "Cd110": [5.56, 4.89, 3.32]}}, {"charge": "−1", "unpaired_electrons": 1, "carriers": "on or beside the defect", "lowest_of_the_charges_tried_at_fermi_levels": "above 1.39 eV and below 1.73 eV", "formation_energy_in_r2scan_ev": 7.58, "correction_included_in_hse06_ev": 0.11, "bonds_of_the_added_Cd": "N at 2.02, N at 2.07, N at 2.14, O at 2.33 Å", "atoms_with_most_spin": [{"atom": "N31", "spin": 0.8, "from_the_added_atom_angstrom": 2.1, "bonds": "Si at 1.74, Si at 1.77, Cd at 2.07 Å"}], "other_minima": [{"uncorrected_energy_over_this_in_hse06_ev": 0.45, "unpaired_electrons": 1}], "unpaired_electrons_tried_in_either_method": [1], "starts": {"HSE06": 3, "r²SCAN": 10}, "largest_force_ev_per_angstrom": 0.034, "relaxed_positions_of_atoms_that_moved_over_0.15_angstrom": {"N9": [7.17, 4.29, 5.65], "N31": [4.19, 5.01, 4.83], "N32": [7.14, 3.84, 2.38], "N37": [9.18, 4.06, 0.81], "O47": [2.48, 4.96, 6.49], "O48": [7.08, 1.77, 0.72], "O51": [0.39, 4.68, 7.76], "O58": [9.13, 3.91, 8.92], "O59": [6.86, 2.99, 7.92], "O60": [5.01, 2.22, 4.13], "Si75": [4.04, 4.5, 6.48], "Si79": [2.84, 5.16, 3.69], "Si84": [4.93, 1.51, 5.76], "Si102": [1.47, 5.81, 7.35], "Cd110": [5.92, 4.35, 3.91]}}, {"charge": "−2", "unpaired_electrons": 0, "lowest_of_the_charges_tried_at_fermi_levels": "above 1.73 eV", "formation_energy_in_r2scan_ev": 8.71, "correction_included_in_hse06_ev": 0.74, "bonds_of_the_added_Cd": "N at 2.06, N at 2.06, N at 2.18, O at 2.42 Å", "unpaired_electrons_tried_in_either_method": [0], "starts": {"HSE06": 2, "r²SCAN": 8}, "largest_force_ev_per_angstrom": 0.023, "relaxed_positions_of_atoms_that_moved_over_0.15_angstrom": {"N9": [7.19, 4.25, 5.61], "N31": [4.14, 5.22, 4.93], "N32": [7.05, 3.88, 2.44], "O47": [2.41, 4.74, 6.61], "O48": [7.07, 1.8, 0.77], "O51": [0.32, 4.72, 7.88], "O54": [2.94, 7.02, 3.62], "O58": [9.08, 3.89, 8.94], "O59": [6.85, 2.99, 7.92], "O60": [5.02, 2.22, 4.13], "Si75": [4.02, 4.51, 6.42], "Si79": [2.88, 5.21, 3.77], "Si84": [4.94, 1.53, 5.74], "Si102": [1.47, 5.75, 7.38], "Cd110": [5.8, 4.5, 3.95]}}]}